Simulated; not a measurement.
{"formula": "CeNiSi2", "space_group": "Cmcm", "property": "a calculation that gave no result", "of": {"calculation": "magnetocrystalline anisotropy", "settings": {"functional": "r2SCAN", "self-consistent": false}}, "method": {"name": "magnetocrystalline anisotropy, for the crystal as relaxed in r²SCAN", "program": "dft"}, "notes": ["The remaining notes are on the crystal's structure and ground state.", "r²SCAN leaves the 4f electron of trivalent Ce at the Fermi level, which can make an insulator a metal. A partly filled 4f shell has several states in r²SCAN, and a calculation can end in one that is up to 0.1 eV per atom above the lowest.", "r²SCAN can give a metal moments that are too large, or that the real one lacks, and can choose the wrong order."], "structure": {"cell": {"a": 4.12, "b": 16.306, "c": 4.045}, "sites": [["Ce", "4c", 0, 0.1067, 0.25], ["Ni", "4c", 0, 0.3186, 0.25], ["Si", "4c", 0, 0.4596, 0.25], ["Si", "4c", 0, 0.7506, 0.25]], "relaxed_in": "r²SCAN", "starting_structure": "a calculated one from the Materials Project"}, "ground_state": {"method": "r²SCAN", "program": "dft", "energy_above_hull_meV_per_atom": 0, "magnetic_order": "antiferromagnetic"}, "notes_on_the_results": {"notes": ["The anisotropy is not settled, since the spins' response to spin–orbit coupling could not be solved."]}, "run_times": {"this_calculation": ["r²SCAN single point with force-theorem magnetic anisotropy, stopped by an error (16 atoms, 150 k-points, spin-polarised): 3.4 min on 16 vCPUs (AMD EPYC)."]}}